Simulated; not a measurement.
{"formula": "Y2O3", "space_group": "Pnma", "property": "doping limits", "method": {"name": "r²SCAN supercells of the charged native defects, at one k-point, corrected for their size, and set against HSE06's band edges", "program": "VASP 6.6.1, with our DFT code for the band edges and the permittivity, and pydefect 0.10.1 for the correction", "known_error": "Where two crystals' limits differed by 0.75 eV or more, the one with the lower value had reached the higher measured carrier density in 26 of 26 p-type pairs, mostly against three oxides, and 36 of 47 n-type ones, and in wide gaps the limits can be too hopeful by 0.7 eV or more."}, "notes": ["The limits are from vacancies of Y and O; interstitial Y and O; the antisites O on Y and Y on O. Net charges are in brackets, with any spin. With its electrons paired, each is taken at its usual charges, or, if it has none, at growing charges of both signs, up to one that is too great for it, and beyond 4 only as far as its ions' full charges lead. Unpaired electrons are tried where one of those states has a level for them. A listed state needn't be the defect's stable one anywhere in the gap, and at a high charge may include carriers that the host traps beside it. The supercell has 120 atoms, and its images lie 11.6 Å apart. There, at one mean-value k-point, away from Γ, VASP relaxed 62 defect structures with PBEsol, and then, with r²SCAN, each defect's best at each charge that it held. A relaxation stops, often at its first step in the second functional, once it is predicted to gain under 4 meV more in the first or 8 meV in the second, and that gain is counted. One that runs out of steps may have up to 50 meV left. The size correction (after Kumagai and Oba) uses a static permittivity of 20 to 31 by axis.", "A limit is the Fermi level at which the first of these native defects costs nothing, and says nothing of whether a dopant dissolves or is shallow.", "The remaining notes are on the crystal's structure and ground state.", "The gap in r²SCAN is typically 20 to 30% too narrow, by our tests."], "caution": "Some of these results are doubtful; see the notes after them.", "values": {"host_band_gap_eV": 4.28, "p_type_limit_above_valence_band_eV": 0.96, "n_type_limit_below_conduction_band_eV": -0.78, "growth_for_these_limits": "the best for each doping"}, "structure": {"cell": {"a": 5.975, "b": 3.315, "c": 12.926}, "sites": [["Y", "4c", 0.1822, 0.25, 0.198], ["Y", "4c", 0.2594, 0.25, 0.9492], ["O", "4c", 0.0255, 0.25, 0.3916], ["O", "4c", 0.1287, 0.25, 0.7806], ["O", "4c", 0.3614, 0.25, 0.5631]], "relaxed_in": "r²SCAN", "starting_structure": "a calculated one from the Materials Cloud three-dimensional crystals database, as copied in the data set Massive Atomic Diversity"}, "ground_state": {"method": "r²SCAN", "program": "our DFT code", "energy_above_hull_meV_per_atom": 101, "magnetic_order": "none"}, "notes_on_the_results": {"notes": ["Aligned by the mean electrostatic potential, HSE06's valence-band top lies 0.76 eV below r²SCAN's, and its conduction-band bottom 0.21 eV above r²SCAN's, whose gap is 3.30 eV with the supercell's settings. The chemical potentials are bounded by the crystal's competing phases, calculated in our DFT code with r²SCAN at 0 K, and by O₂ at 1000 K and 1 bar, with free energies from CODATA and the NIST-JANAF tables. Any lower form of its own formula is ignored.", "p-type limit: 0.96 eV, counted from the valence-band top into the gap. With the Fermi level there, the O vacancy (2+) costs nothing. This is in the growth that favours p-type doping most, with chemical potentials, counted from the elements at 0 K, of −7.78 eV for Y and −1.10 eV for O, in equilibrium with O₂ gas at 1000 K and 1 bar.", "In that growth, with the Fermi level at the valence-band top, the formation energies, in the order in which the donors would pin it, are −1.93 eV for the O vacancy (2+), 1.22 eV for Y on O (5+), 2.65 eV for interstitial Y (3+), 4.16 eV for Y on O (4+, spin 1/2), 7.52 eV for Y on O (3+), 4.78 eV for O on Y (+, spin 1), 11.31 eV for Y on O (2+, spin 1/2) and 15.13 eV for Y on O (+, spin 1). Around the O vacancy (2+), its 5 nearest Y (at first 2.33 to 2.42 Å away) move about 0.15 Å outwards, and its nearest O (at first 2.57 Å away) moves about 0.4 Å inwards.", "n-type limit: −0.78 eV, counted from the conduction-band bottom into the gap, and so inside the band. Only with the Fermi level there would the Y vacancy (3−) cost nothing. This is in the growth that favours n-type doping most, with chemical potentials, counted from the elements at 0 K, of 0.00 eV for Y and −6.28 eV for O, in equilibrium with elemental Y.", "In that growth, with the Fermi level at the conduction-band bottom, the formation energies, in the order in which the acceptors would pin it, are 2.33 eV for the Y vacancy (3−), 6.23 eV for O on Y (5−), 2.73 eV for interstitial O (2−), 7.85 eV for O on Y (4−, spin 1/2), 9.81 eV for O on Y (3−), 5.28 eV for interstitial O (−, spin 1/2), 12.51 eV for O on Y (2−, spin 1/2), 6.40 eV for Y on O (−) and 15.72 eV for O on Y (−). Around the Y vacancy (3−), its 8 nearest O (at first 2.27 to 2.67 Å away) move about 0.2 Å outwards.", "HSE06 often falls short in a gap this wide. DD-RSH-CAM, a hybrid whose exact exchange follows the crystal's screening in r²SCAN, puts the band edges 5.4 eV apart, by our DFT code and without spin–orbit coupling. In oxides that is often 0.5 eV or more too wide. With its edges in place of HSE06's, the same defects would give a p-type limit of 1.71 eV and an n-type limit of −0.41 eV. In our tests on four oxides and nitrides, published n-type limits lay within about 0.2 eV of DD-RSH-CAM's, and three p-type ones between the two hybrids'.", "O on Y (3+) and O on Y (2+) are left out, since each doesn't hold that charge here, and takes electrons from the valence band or from distant atoms. Y on O (3−) and Y on O (2−) are left out, since each doesn't hold that charge here, and gives electrons to the conduction band or to distant atoms. Whether a defect holds a charge was tested only in PBEsol or r²SCAN, so a state that is left out might be held with the Fermi level between r²SCAN's band edge and HSE06's. The n-type limit lies beyond r²SCAN's own band edge, so such a state could pin the Fermi level sooner. Far inside a band, a charge state that wasn't calculated can form first. So may one that the defect doesn't hold at the band's edge. Such a limit can therefore be too hopeful, by up to about 1 eV.", "The remaining notes are on the crystal's structure and ground state.", "The crystal lies 101 meV per atom above another structure of this formula, a measured one (COD 1513300) in space group Ia-3."]}, "run_times": {"this_property": ["Our DFT code, r²SCAN single point (20 atoms, 36 k-points): 11 s on 4 vCPUs (AMD EPYC).", "Our DFT code, HSE06 single point with band energies (20 atoms, 24 k-points, bands at 2 k-points): 54 s on 16 vCPUs (AMD EPYC).", "Our DFT code, r²SCAN single point with band energies (20 atoms, 135 k-points, bands at 4 k-points): 18 s on 4 vCPUs (AMD EPYC).", "Our DFT code, r²SCAN DFPT Γ-point phonons, permittivity and Born charges with their ground state (20 atoms, 36 k-points, further k-points of its own for the field's response): 48 s on 16 vCPUs (AMD EPYC).", "pydefect, finite-size charge corrections, 81 runs: 2 to 5 s each on 4 vCPUs, summing to 3.2 min.", "Our DFT code, r²SCAN DFPT permittivity and Born charges with their ground state (20 atoms, 36 k-points, further k-points of its own for the field's response): 17 s on 16 vCPUs (AMD EPYC).", "Our DFT code, RPA@r²SCAN dielectric matrix at one q-point with its ground state (20 atoms, 4 k-points, 1,068 empty bands, 150 eV screening cutoff): 45 s on 16 vCPUs (AMD EPYC).", "Our DFT code, DD-RSH-CAM single point (20 atoms, 24 k-points): 58 s on 16 vCPUs (AMD EPYC).", "Our DFT code, DD-RSH-CAM's screened stand-in single point with band energies (20 atoms, 24 k-points, bands at 2 k-points): 55 s on 16 vCPUs (AMD EPYC).", "Its runs, timed or not, include those on the perfect crystal, and any on an element, but not those behind its hull of competing phases."]}}